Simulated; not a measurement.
{"formula": "Na3AgPu2S6", "space_group": "C2/m", "property": "magnetic ground state among collinear orders", "method": {"name": "r²SCAN", "program": "dft", "known_error": "On compounds of Ce, Yb and the actinides in our tests, it told rightly whether a magnet has a net moment or is an antiferromagnet in 29 of 41, and gave moments to 30 of 43 that have no magnetic order."}, "notes": ["The moments are spins alone, and a site's is that within a sphere whose radius is about 0.4 of its atom's shortest bond.", "A label such as S1 counts that element's sites, in the structure's order.", "The values with spin–orbit coupling rest on a further run, with no atom moved and the spins started along c. All the others leave it out. A small change in an actinide's spin doesn't show that the coupling matters little.", "A partly filled 5f shell has several states in r²SCAN, and a calculation can end in one that is up to 0.1 eV per atom above the lowest, with another gap and another ranking of the magnetic orders.", "The moments on plutonium are the spins alone, without the orbital moment, which opposes the spin and is usually as large or larger. The real moments on plutonium, and their order, may be quite different, or they may vanish. With five 5f electrons plutonium's real moment is about 1 μB at most, and with six it is zero, so a larger spin here doesn't mean a larger real moment.", "r²SCAN puts the filled 5f levels of plutonium too high and the empty ones too low, so the real gap may be much wider than r²SCAN's."], "caution": "Some of these results are doubtful; see the notes after them.", "values": {"magnetic_order": "ferromagnetic", "kind_of_order_is_decided_in_this_method": false, "net_moment_μB_per_formula_unit": 8.0, "magnetisation_T": 0.35, "site_moments_μB": {"Ag": -0.04, "Pu": 4.06, "S1": -0.08, "S2": -0.11}, "with_spin_orbit": {"sizes_of_spin_moments_μB": {"Pu": 3.85}, "net_spin_moment_μB_per_formula_unit": 7.73}, "without_it_on_the_same_k_points": {"sizes_of_spin_moments_μB": {"Pu": 4.06}, "net_spin_moment_μB_per_formula_unit": 8.0}}, "structure": {"cell": {"a": 6.836, "b": 11.973, "c": 6.986, "beta": 109.45}, "sites": [["Na", "2a", 0, 0, 0], ["Na", "4g", 0, 0.3404, 0], ["Ag", "2d", 0, 0.5, 0.5], ["Pu", "4h", 0, 0.1668, 0.5], ["S", "4i", 0.227, 0, 0.7308], ["S", "8j", 0.2495, 0.1748, 0.2714]], "relaxed_in": "r²SCAN", "starting_structure": "a calculated one from the Alexandria database"}, "ground_state": {"method": "r²SCAN", "program": "dft", "energy_above_hull_meV_per_atom": 10}, "notes_on_the_results": {"notes": ["By their coarse meshes of k-points, the list's energies can be several meV off.", "The magnetic order is undecided, since the lowest states are too close to rank with confidence. One of them has opposed spins and no net moment, and the values are for another.", "This is the lowest state found from 12 collinear starts. The list's distances and energies, per Pu, are from rougher runs with fewer k-points, on the structure relaxed from parallel spins. With the full k-points, and relaxed only where that promised a gain, the best other state lies 0.4 meV per Pu higher. The list leaves out further states, from +22 up."]}}